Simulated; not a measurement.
{"formula": "Y4MgS5", "space_group": "I4/m", "property": "electric field gradients and quadrupole couplings", "method": {"name": "r²SCAN", "program": "dft", "known_error": "In our tests on 74 crystals, 83 quadrupole couplings of various elements lay typically 10% from the measured ones, and within 25% four times in five, though small ones can be far off."}, "notes": ["The gradients are for atoms at rest. Vzz is the tensor's principal value of largest size. A coupling is the size of eQVzz/h, for the isotope's tabulated quadrupole moment Q (Stone, IAEA, INDC(NDS)-0833, 2021). A site's number counts its element's sites in the structure's order."], "caution": "Some of these results are doubtful; see the notes after them.", "structure": {"cell": {"a": 8.65, "c": 5.488}, "sites": [["Y", "8h", 0.1973, 0.4021, 0], ["Mg", "2a", 0, 0, 0], ["S", "2b", 0, 0, 0.5], ["S", "8h", 0.0956, 0.7153, 0]], "relaxed_in": "r²SCAN", "starting_structure": "a calculated one from the Alexandria database"}, "values": {"sites": {"Y": {"Vzz_1e21_V_per_m2": 1.49, "asymmetry": 0.3}, "Mg": {"Vzz_1e21_V_per_m2": 0.74, "asymmetry": 0.0, "Vzz_axis": "along c (towards a neighbouring S)", "isotope": "25Mg", "quadrupole_coupling_size_MHz": 3.55, "highest_NQR_line_MHz": 1.07}, "S1": {"Vzz_1e21_V_per_m2": 2.02, "asymmetry": 0.0, "isotope": "33S", "quadrupole_coupling_size_MHz": 3.39, "highest_NQR_line_MHz": 1.69}, "S2": {"Vzz_1e21_V_per_m2": 1.58, "asymmetry": 0.25, "isotope": "33S", "quadrupole_coupling_size_MHz": 2.65, "highest_NQR_line_MHz": 1.34}}}, "ground_state": {"method": "r²SCAN", "program": "dft", "energy_above_hull_meV_per_atom": 55, "magnetic_order": "none"}, "notes_on_the_results": {"notes": ["At Y, S1 and S2, a coarser mesh of k-points may change the gradient by up to a quarter, or by 0.04 × 10²¹ V/m² where it is small."]}, "run_times": {"this_property": ["r²SCAN single point with electric field gradients, 2 runs (10 atoms): 8 s (1,215 k-points) and 14 s (2,048 k-points) on 16 vCPUs (AMD EPYC)."]}}